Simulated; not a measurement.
{"formula": "AlSiP3", "space_group": "Pnma", "property": "point defect", "of": {"defect": "S on P's site", "site": ["P", "4c", 0.1136, 0.25, 0.0878]}, "method": {"name": "r²SCAN supercell at one k-point, searched from several starting structures in PBEsol, corrected for its size, and set against HSE06's band edges", "program": "VASP 6.6.1, with our DFT code for the band edges and the permittivity, and pydefect 0.10.1 for the correction", "known_error": "Twenty donors' levels were 0.15 eV from measured ones on average, but the seven deeper than 0.1 eV were 0.4 off and the worst 1.4; formation energies were 0.5 eV off for Schottky and Frenkel pairs, nearly all in halides, and a like calculation of neutral oxygen vacancies was 0.8 eV off."}, "notes": ["Only the nearest neighbours are listed, so longer bonds may be left out."], "structure": {"cell": {"a": 5.886, "b": 9.886, "c": 6.114}, "sites": [["Al", "4a", 0, 0, 0], ["Si", "4c", 0.0001, 0.25, 0.4378], ["P", "4c", 0.1136, 0.25, 0.0878], ["P", "8d", 0.1101, 0.0588, 0.6068]], "relaxed_in": "r²SCAN", "starting_structure": "a measured one from the Crystallography Open Database"}, "values": {"host_band_gap_eV": 0.87, "stable_charges": [1, 0], "transition_levels": [{"charges": "+1/0", "above_valence_band_eV": 0.86, "below_conduction_band_eV": 0.01, "kind": "shallow donor"}], "formation_energy_with_fermi_level_at_valence_band_top_eV": {"+1": 0.23, "0": 1.08, "-1": 2.33}, "formation_energy_with_fermi_level_in_mid_gap_eV": 0.66, "growth_for_these_energies": {"favours_the_defect": "most", "chemical_potentials_from_elements_at_0_K_eV": {"S": -1.15, "P": -0.11}, "in_equilibrium_with": ["the phases into which the crystal would decompose, in its place", "solid AlP from the Materials Project", "solid SiP₂ from the Materials Project", "solid Al₂S₃ from the Materials Project", "solid SiP from the Materials Project"]}}, "ground_state": {"method": "r²SCAN", "program": "our DFT code", "energy_above_hull_meV_per_atom": 12, "magnetic_order": "none"}, "notes_on_the_results": {"notes": ["Charges from +1 to −1 were calculated, in a supercell of 80 atoms whose images lie 11.8 Å apart. There, at one mean-value k-point, away from Γ, VASP relaxed 13 defect structures with PBEsol, and then, with r²SCAN, the best at each charge that the defect held. A relaxation stops, often at its first step in the second functional, once it is predicted to gain under 4 meV more in the first or 8 meV in the second, and that gain is counted. One that runs out of steps may have up to 50 meV left. The size correction (after Kumagai and Oba) uses a static permittivity of 15 to 22 by axis. Of two sites it is on the one that is lowest at a charge of +1, by 0.34 eV in PBEsol. Its other charges were started only there, and on another site its levels may differ.", "Aligned by the mean electrostatic potential, HSE06's valence-band top lies 0.26 eV below r²SCAN's, and its conduction-band bottom 0.08 eV above r²SCAN's, whose gap is 0.53 eV with the supercell's settings. Unless it is said below, a deep level stays put while those edges move, so its depth changes by that edge's shift.", "The level (+1/0) is shallow: no deeper state of its electron was found by a search that began in PBEsol, and a hydrogen-like model with a calculated band mass of 0.31 free-electron masses binds it by roughly 0.014 eV. No negative state was found to be stable in the gap (though the crossing (+1/−1) lies only 0.18 eV inside the conduction band).", "At a charge of +1, it has 2 Si at 2.22 to 2.27 Å, where P had 2 Si at 2.24 to 2.28 Å and 2 Al at 2.62 Å (of which 2 Al are now 2.84 Å away).", "At a charge of −1 it or the atoms near it can rearrange, but the best such structure that was found misses being stable by 0.38 eV where it comes nearest: it has 1 Si at 2.15 Å and 2 Al at 2.63 Å, where P had 2 Si at 2.24 to 2.28 Å and 2 Al at 2.62 Å (of which 1 Si is now 3.69 Å away), and one Si atom has moved 1.4 Å away from the defect's site.", "These energies put the crystal 12 meV per atom above its competing phases of other formulas, which is within the functional's error, so it is taken as level with them, which narrows the chemical potentials' range or fixes them.", "The remaining notes are on the crystal's structure and ground state.", "At its size, the gap in r²SCAN is typically 20 to 40% too narrow, by our tests, and can be under half the real one."]}, "run_times": {"this_property": ["Our DFT code, r²SCAN single point (20 atoms, 36 k-points): 7 s on 4 vCPUs (AMD EPYC).", "Our DFT code, HSE06 single point with band energies (20 atoms, 75 k-points, bands at 6 k-points): 4.6 min on 16 vCPUs (AMD EPYC).", "Our DFT code, r²SCAN single point with band energies (20 atoms, 75 k-points, bands at 4 k-points): 11 s on 4 vCPUs (AMD EPYC).", "Our DFT code, r²SCAN DFPT Γ-point phonons, permittivity and Born charges with their ground state (20 atoms, 48 k-points, 280-point k-mesh for the density and further k-points of its own for the field's response): 88 s on 16 vCPUs (AMD EPYC).", "pydefect, finite-size charge corrections, 12 runs: 2 to 3 s each on 4 vCPUs (AMD EPYC), summing to 35 s.", "Its runs, timed or not, include those on the perfect crystal, and any on an element, but not those behind its hull of competing phases."]}}